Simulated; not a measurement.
{"formula": "Mg2CdSeS2", "space_group": "Cmc2_1", "property": "effective masses", "method": {"name": "r²SCAN+rVV10 without spin–orbit coupling or phonons, as the bare bands' conductivity masses, averaged over each edge's carriers at 300 K", "program": "The DFT code and BoltzTraP2 26.3.1", "known_error": "In our tests against HSE06 with spin–orbit coupling, r²SCAN's mean masses were 8% off for the electrons of 12 semiconductors and 13% off for the holes of nine, which were mostly too light."}, "notes": ["A carrier's mass is the harmonic mean over directions.", "The distance to the next band is the least at one k-point, among the states within 0.1 eV of the edge.", "The remaining notes are on the crystal's structure and ground state.", "The gap in r²SCAN+rVV10 is typically 20 to 30% too narrow, by our tests."], "values": {"electron_mass_mₑ": 0.25, "electron_masses_by_direction_mₑ": {"along c": 0.25, "along a": 0.25, "along b": 0.26}, "electron_density_of_states_mass_mₑ": 0.24, "effective_density_of_conduction_states_at_300_K_per_cm3": 3e+18, "conduction_bottom_at": "Γ", "distance_to_the_next_conduction_band_eV": 1.08, "hole_mass_mₑ": 2.3, "hole_masses_by_direction_mₑ": {"along c": 2.1, "along b": 2.3, "along a": 2.4}, "hole_density_of_states_mass_mₑ": 3.0, "effective_density_of_valence_states_at_300_K_per_cm3": 1.3e+20, "valence_top_at": "Γ", "distance_to_the_next_valence_band_eV": 0.0}, "structure": {"cell": {"a": 12.381, "b": 7.111, "c": 6.644}, "sites": [["Mg", "8b", 0.1739, 0.16, 0], ["Cd", "4a", 0, 0.3204, 0.4832], ["Se", "4a", 0, 0.3204, 0.8823], ["S", "8b", 0.1734, 0.1606, 0.3685]], "relaxed_in": "r²SCAN+rVV10", "starting_structure": "a calculated one from the Alexandria database"}, "ground_state": {"method": "r²SCAN+rVV10", "program": "dft", "energy_above_hull_meV_per_atom": 59, "magnetic_order": "none"}, "run_times": {"this_property": ["r²SCAN+rVV10 single point with band energies, 6 runs (12 atoms, 36 k-points): from 7 s (bands at 42 k-points) to 48 s (bands at 232 k-points) on 16 vCPUs, summing to 2.6 min.", "BoltzTraP2, band interpolation and Boltzmann transport (12 atoms, 7 bands, 571 irreducible k-points): 26 s on 4 vCPUs (AMD EPYC).", "Together these used 44 vCPU-minutes."]}}